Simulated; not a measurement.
{"formula": "Sc3C4", "space_group": "P4/mnc", "property": "relaxed structure and formation energy", "method": {"name": "r²SCAN", "program": "dft", "known_error": "On alloys and other crystals with few anions or none in our tests, it missed measured formation enthalpies by 0.05 eV per atom and volumes by 1.5% on average. Its competing phases and elements may have used one too. Put on one zero, their energies agreed within 0.13 meV per atom in nine of ten, but about one magnetic run in fifty ended in another state."}, "notes": ["A learned potential took the relaxation's first steps, and DFT finished it. No distortion of lower symmetry was looked for, except any that an order of spins or orbitals brings, so the crystal may be unstable against one.", "The hull is built from a list of measured and predicted phases of these elements, in the same method. Most of those were relaxed by a learned potential and then loosely by DFT, which in a few left the potential's cell as it was.", "In our tests the cohesive energies of 22 transition metals missed by 0.4 eV per atom on average, and a compound carries its elements' errors in proportion.", "The states at the Fermi level are averaged over about 0.1 eV.", "A label such as Sc1 counts that element's sites, in the structure's order.", "The formation energy is relative to hcp Sc (ferromagnetic in r²SCAN, unlike the real metal; the moments lower that metal by about 40 meV per Sc atom) and graphite.", "Our list of phases has no other structure of this formula, so none was compared."], "structure": {"cell": {"a": 7.502, "c": 15.034}, "sites": [["Sc", "2a", 0, 0, 0], ["Sc", "4e", 0, 0, 0.3123], ["Sc", "8h", 0.1985, 0.4032, 0], ["Sc", "16i", 0.1, 0.7127, 0.1434], ["C", "4e", 0, 0, 0.1569], ["C", "4e", 0, 0, 0.4574], ["C", "8g", 0.3502, 0.8502, 0.25], ["C", "8h", 0.1063, 0.6966, 0], ["C", "16i", 0.0975, 0.3071, 0.3322]], "relaxed_in": "r²SCAN", "before_relaxation": {"source": "a calculated one from the Materials Project", "space_group": "P4/mnc", "cell": {"a": 7.516, "c": 15.05}, "sites": [["Sc", "2a", 0, 0, 0], ["Sc", "4e", 0, 0, 0.3123], ["Sc", "8h", 0.1982, 0.4031, 0], ["Sc", "16i", 0.1, 0.7127, 0.1435], ["C", "4e", 0, 0, 0.157], ["C", "4e", 0, 0, 0.4574], ["C", "8g", 0.3502, 0.8502, 0.25], ["C", "8h", 0.1063, 0.6967, 0], ["C", "16i", 0.0973, 0.3069, 0.3321]]}}, "values": {"formation_energy_eV_per_atom": -0.554, "energy_above_hull_meV_per_atom": 0, "cohesive_energy_eV_per_atom": 6.63, "band_gap_eV": 0.0, "states_at_fermi_level_per_eV_per_atom": 0.19, "unenhanced_sommerfeld_coefficient_mJ_per_K2_per_mol_of_atoms": 0.44, "density_g_per_cm3": 3.59, "volume_Å3_per_atom": 12.09, "magnetic_order": "none", "dimensions_of_bonding": 3, "is_polar": false, "nearest_neighbours_Å": {"C–C": 1.28, "Sc–C": 2.16}, "neighbours": {"Sc1 and Sc2": "6 C at 2.18 to 2.44 Å and 12 Sc at 3.14 to 3.69 Å [ScC₆ octahedron, uneven bonds, angles 83 to 97°; more C from 3.01 Å]", "Sc3": "7 C at 2.31 to 2.52 Å and 12 Sc at 3.20 to 3.69 Å", "Sc4": "7 C at 2.16 to 2.67 Å and 10 Sc at 3.14 to 3.53 Å [2 more C at 3.18 to 3.20 Å]", "C1 and C4": "6 Sc at 2.16 to 2.41 Å", "C2": "1 C at 1.28 Å and 5 Sc (1 at 2.18 and 4 at 2.46 Å)", "C3": "2 C at 1.34 Å (176° apart) and 4 Sc (2 at 2.51 and 2 at 2.67 Å)", "C5": "1 C at 1.34 Å and 5 Sc at 2.39 to 2.52 Å"}, "lowest_mixture_of_other_formulas": [{"formula": "Sc15C19", "space_group": "P4/mnc", "share_of_atoms": 0.971, "formation_energy_eV_per_atom": -0.563, "structure_is_from": "the Materials Project"}, {"formula": "C", "share_of_atoms": 0.029}], "energy_above_that_mixture_meV_per_atom": -8}, "notes_on_the_results": {"notes": ["Through its 6 to 7 C, each Sc shares faces with 0 to 2 Sc, edges with 6 to 12 Sc, and corners with 3 to 10 Sc.", "The relaxed crystal is itself among the listed phases, one from the Materials Project, and the Materials Project or the COD lists a sample in its space group.", "No lower state came from starting with parallel spins."]}, "run_times": {"relaxation_and_ground_state": ["The learned potential PET-MAD, first guess at the structure, which DFT may not use (70 atoms): 21 s on 4 vCPUs (AMD EPYC).", "r²SCAN single point, 5 runs (70 atoms): from 12 s (75 k-points, light settings) to 32 s (75 k-points, spin-polarised, light settings) on 16 vCPUs (AMD EPYC), summing to 1.9 min.", "r²SCAN relaxation (70 atoms, 75 k-points, 6 steps): 35 s on 16 vCPUs (AMD EPYC).", "r²SCAN single point with band energies (70 atoms, 64 k-points, bands at 58 k-points): 60 s on 16 vCPUs (AMD EPYC).", "Together these used 58 vCPU-minutes."]}}